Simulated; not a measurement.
{"formula": "Li6Cr2O7", "space_group": "P-1", "property": "refractive index and optical absorption", "method": {"name": "r²SCAN+U by independent particles, moved to HSE06's gap, without excitons, local fields, phonons or spin–orbit coupling", "program": "dft", "known_error": "We have no test on magnets, and in our tests on 54 other crystals with direct gaps over 1.2 eV, it missed the refractive index measured below the gap by 3% on average."}, "notes": ["The onsets share the error of HSE06's gap. In our tests on 44 magnetic insulators of 3d metals, HSE06 missed the measured gap, mostly an edge of absorption, by 0.7 eV on average, and was usually too wide.", "The remaining notes are on the crystal's structure and ground state.", "In our tests on oxides, the gap in r²SCAN with a U missed measured ones by 0.5 eV on average, and was about as often too wide as too narrow.", "r²SCAN+U can choose the wrong magnetic order, or give one to a crystal that really has none."], "caution": "Some of these results are doubtful; see the notes after them.", "values": {"refractive_index_at_long_wavelengths": 2.03, "electronic_permittivity": 4.13, "refractive_index_at_589_nm": 2.13, "refractive_index_at_589_nm_by_polarisation": {"at 31° from a": 1.99, "at 37° from b": 2.16, "at 17° from c": 2.23}, "birefringence_at_long_wavelengths": 0.178, "birefringence_at_589_nm": 0.24, "abbe_number": 9.8, "onset_of_direct_absorption_at_1_per_μm_eV": 2.78, "onset_above_band_gap_eV": 0.1, "onset_of_direct_absorption_at_10_per_μm_eV": 2.89, "direct_absorption_at_589_nm_per_μm": 0, "efficiency_of_an_ideal_solar_cell_0.5_μm_thick_by_direct_absorption_percent": 6.3}, "structure": {"cell": {"a": 5.002, "b": 4.917, "c": 5.667, "alpha": 73.35, "beta": 89.04, "gamma": 79.32}, "sites": [["Li", "2i", 0.1321, 0.2685, 0.1591], ["Li", "2i", 0.1439, 0.295, 0.6948], ["Li", "2i", 0.4242, 0.7458, 0.5635], ["Cr", "2i", 0.3547, 0.7468, 0.0772], ["O", "1a", 0, 0, 0], ["O", "2i", 0.2393, 0.5312, 0.3558], ["O", "2i", 0.2802, 0.529, 0.873], ["O", "2i", 0.5049, 1.0069, 0.7713]], "relaxed_in": "r²SCAN+U (U = 1 eV on Cr)", "starting_structure": "a calculated one from the Open Quantum Materials Database"}, "ground_state": {"method": "r²SCAN+U", "program": "dft", "energy_above_hull_meV_per_atom": 25, "magnetic_order": "antiferromagnetic"}, "notes_on_the_results": {"notes": ["Every transition is moved up by 1.69 eV, which makes the least direct gap 2.78 eV, as in HSE06. The band gap in HSE06 is 2.68 eV, and without phonons nothing is absorbed between the two.", "The transition across r²SCAN+U's least direct gap is weak: its Kane energy 2|p|²/m is 0.02 eV, as a mean over polarisations. No transition at that point up to 3.0 eV higher has a mean Kane energy of 1 eV.", "The polarisations' onsets lie close together: their spread, from where one reaches 1 per μm to where all do, is 0.07 eV.", "Up to 10 eV, the mean ε₂, smoothed by 0.1 eV, has peaks of 1.3 at 3.0 eV, 1.8 at 4.6 eV, 3.3 at 5.7 eV and 6.1 at 6.7 eV.", "Sunlight (AM1.5G) offers 4.2 mA/cm² above the band gap of 2.68 eV, of which a film 500 nm thick on a mirror, with no reflection at its front, absorbs 2.9 by direct transitions. With only the radiative loss of a perfect absorber with that gap, a film's efficiency would be 6.3%. That is as uncertain as the absorption near the edge.", "The shift exceeds the gap that it corrects, so the strength of the absorption near the edge is uncertain. Where that absorption is strong, the index is uncertain too, even at long wavelengths. In a magnet one shift for all transitions is crude, and those within an ion's own shell, which colour many such crystals, are missing."]}, "run_times": {"this_property": ["HSE06 single point with band energies (30 atoms, 32 k-points, bands at 7 k-points, spin-polarised): 2.1 min on 16 vCPUs (Intel Xeon).", "r²SCAN+U single point with independent-particle optics (30 atoms, 168 k-points, 176 bands, k·p interpolation between the k-points, spin-polarised): 2.8 min on 16 vCPUs (Intel Xeon).", "r²SCAN+U single point with independent-particle optics (30 atoms, 168 k-points, 1 k-point for the optics, 56 empty bands, spin-polarised): 1.9 min on 16 vCPUs (Intel Xeon).", "Together these used 1.8 vCPU-hours."]}}